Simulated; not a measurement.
{"step": "chain-C6* → CCCC* + C2*", "abbreviations": {"chain-C6": "a chain of bare carbon atoms, C6"}, "face": "Mo(321)", "about": "Part of a survey of atoms and small clusters of C, B, Si and P, some with N or O, which a precursor or co-reactant might leave in the thermal atomic layer deposition of Mo on itself. The slab was cut from the crystal at rev-vdW-DF2's lattice (a = 3.149 Å), and is 8.2 Å thick, with its lowest 45% of atoms held. It has narrow (110) terraces, between close-packed steps. In rev-vdW-DF2's tests of this slab with Cl, CO and an adatom, a finer k-mesh than the energies' moved an energy of adsorption by up to 0.02 eV (0.9%), a wider cell (where the site was the same) by 0.010 eV (0.5%), and more held layers by 0.007 eV (0.4%), where the percentages are of those energies' mean size.", "method": "Plane-wave PAW DFT in our DFT code. rev-vdW-DF2 made the structures and vibrations, from starts that learned potentials proposed, and r²SCAN+rVV10, optB88-vdW and RPBE are single points on those structures. optB88-vdW is close kin to rev-vdW-DF2, so their agreement shows little, and RPBE has no dispersion, so it binds large fragments too weakly. A star marks what is adsorbed. Each fragment is alone in its cell on a clean face, where a film that grows is crowded and rough. Energies are electronic, with no zero-point energy unless they say so. The slab is Mo66, with its lowest 30 atoms held, in a cell of 1.11 nm² by 22.5 Å, with a dipole correction. Its k-mesh is 2×2 shifted for structures and 3×3 for energies, which are extrapolated from a Gaussian smearing of 0.2 eV. Each energy had a search for lower electronic states. rev-vdW-DF2's also tested for a magnet, and the other methods have spin only where it found one. Wavenumbers are with the slab held still, so by the reduced mass the stretch of a bond to one of its atoms is too low, by up to about half where that atom is much the lighter. Reactants and products are each at their lowest found, and apart, from runs that aren't among those timed here. Atoms count as bonded within 1.22 times the sum of their covalent radii plus 0.1 Å, and hollows of different stacking aren't told apart.", "search": "The learned potential PET-MAD began 18 scans and 40 guesses with the bonds half made, and refined the lowest, which it also tried at 24 other places. Another learned potential climbed from 32 copies of the lowest tops. DFT tried 1 of the lowest paths, and a lower one may exist. Moves between sites and conformers are taken to be faster than the step. One calculator jumped between all these structures, which is the likely cause of any warning on its trajectory's energy.", "known_errors": ["Against 15 barriers of small molecules on Ru, Rh, Ir and NiAl, derived from measurements (three are those of functionals that match molecular beams, one of them RPBE), the mean absolute error was 0.41 eV (46% of the mean size) in rev-vdW-DF2, 0.50 (55%) in r²SCAN+rVV10, 0.35 (39%) in optB88-vdW and 0.16 (18%) in RPBE. On average rev-vdW-DF2 put the 7 from the gas 0.56 eV (77%) too low, the 5 splittings on the surface 0.29 eV (31%) too low and the 3 recombinations 0.28 eV (22%) too high. In rev-vdW-DF2, 29 differences between them of over 0.2 eV (0.87 on average) were 58% off, and 86% had the right sign. So rev-vdW-DF2 missed our pass mark (0.2 eV and 25%, with differences under 50% off and 85% right in sign). RPBE met it. Trends between faces are barely tested. No measured case had a halogen, a precursor or a large ligand, or was on Mo or a silicide.", "No measured case had B, Si, P, a bare cluster or a C–C scission, and the error in an energy of formation grows with each atom.", "A random 162 steps were searched again on PET-MAD alone, about three times as hard and from another seed. In rev-vdW-DF2 its top was over 0.1 eV lower (about 14% of a typical barrier) in 24, and that much higher in 11. Only 10 of the lower ones were converged saddles that lead to the products, and those were at most 0.5 eV lower.", "As a test of the program alone, VASP made r²SCAN+rVV10 single points on the same structures for 1099 steps of smaller fragments without spin. Its barriers differed from our DFT code's by a mean 0.004 eV (0.6% of their mean size), and by at most 0.03."], "outcome": "The top is a saddle that was converged on DFT's forces, with a negative curvature along its mode. DFT relaxations from its two sides gave the structures before and after it. Those could stop at 0.05 eV/Å, so either may be a shelf and no true minimum.", "top_above_the_reactants_eV": {"rev-vdW-DF2": 0.48, "r²SCAN+rVV10": 0.46, "optB88-vdW": 0.49, "RPBE": 0.49, "range": "0.03 eV, 6% of their mean size (0.03 eV without RPBE)"}, "reaction_energy_eV": {"rev-vdW-DF2": -0.6, "r²SCAN+rVV10": -0.7, "optB88-vdW": -0.64, "RPBE": -0.64, "range": "0.10 eV, 16% of their mean size (0.10 eV without RPBE)", "signs": "agree"}, "rates": {"about": "By transition-state theory, at kT/h over the highest in free energy of the top and the two sides, with no tunnelling, diffusion or count of equivalent paths. Where two fragments meet, a constant is per site, and is to be multiplied by both coverages. The adsorbate's atoms vibrate harmonically on a rigid slab, with imaginary modes and those under 50 cm⁻¹ raised to that, which understates the entropy of what is loosely bound.", "°C": [200, 300, 400], "forward": {"rev-vdW-DF2_zero_point_change_to_the_top_eV": -0.05, "rev-vdW-DF2_prefactor_over_the_top_at_300_°C_per_s": "1.1e+13", "log10_rate_constant_per_s": {"rev-vdW-DF2": [8.5, 9.3, 9.9], "r²SCAN+rVV10": [8.7, 9.5, 10.1], "optB88-vdW": [8.3, 9.2, 9.8], "RPBE": [8.3, 9.2, 9.8], "range": [0.4, 0.3, 0.3], "range_without_RPBE": [0.4, 0.3, 0.3]}}, "backward": {"rev-vdW-DF2_zero_point_change_to_the_top_eV": -0.02, "rev-vdW-DF2_prefactor_over_the_top_at_300_°C_per_s": "5.0e+12", "log10_rate_constant_per_s": {"rev-vdW-DF2": [1.5, 3.5, 4.9], "r²SCAN+rVV10": [0.6, 2.8, 4.3], "optB88-vdW": [0.8, 2.9, 4.4], "RPBE": [0.9, 3.0, 4.5], "range": [0.9, 0.7, 0.6], "range_without_RPBE": [0.9, 0.7, 0.6]}}}, "in_rev-vdW-DF2": {"apart": {"chain-C6*": "C to 3 Mo (×3); C to 4 Mo (×3)", "C2*": "C to 4 Mo; C to 3 Mo", "CCCC*": "C to 3 Mo (×2); C to 4 Mo (×2)"}, "along_the_path": {"before": {"eV_against_the_top_on_the_structures_mesh": -0.48, "parting_C4–C5_Å": 1.49, "bonded": "C to 3 Mo (×3); C to 4 Mo (×3)"}, "top": {"eV_against_the_top_on_the_structures_mesh": 0.0, "parting_C4–C5_Å": 2.0, "bonded": "C to 3 Mo (×3); C to 4 Mo (×3)"}, "after": {"eV_against_the_top_on_the_structures_mesh": -1.71, "parting_C4–C5_Å": 3.1, "bonded": "C to 3 Mo (×6)"}}, "at_the_top": {"bonds_to_the_slab_Å": {"C1–Mo(s)": [2.1, 2.14, 2.22], "C2–Mo(s)": [2.28, 2.35, 2.36, 2.47], "C3–Mo(s)": [2.21, 2.26, 2.28], "C4–Mo(s)": [2.13, 2.28, 2.41, 2.42], "C5–Mo(s)": [2.14, 2.19, 2.25], "C6–Mo(s)": [2.14, 2.23, 2.25, 2.33]}, "own_bonds_Å": {"C1–C2": 1.4, "C2–C3": 1.46, "C3–C4": 1.46, "C5–C6": 1.39}, "bader_charge_e": -3.72, "bader_charges_e": {"C1": -0.71, "C2": -0.54, "C3": -0.47, "C4": -0.58, "C5": -0.65, "C6": -0.77}, "work_function_eV": {"clean": 4.45, "with_it": 4.7}, "d_band_centre_of_the_bonded_atoms_when_clean_eV": -0.2, "largest_move_of_a_slab_atom_Å": 0.26, "wavenumbers_cm-1": "337i 171 279 325 357 382 391 395 429 451 480 494 515 566 788 1022 1206 1273", "structure_Å": "C1 0.00 0.00 0.41; C2 0.15 -1.39 0.36; C3 0.77 -2.68 0.68; C4 2.15 -2.94 0.32; C5 2.79 -4.80 0.65; C6 4.10 -4.96 0.22; Mo(s) -1.18 -0.56 -1.39; Mo(s) -0.24 1.85 -0.57; Mo(s) 1.82 0.08 -0.71; Mo(s) 0.88 -2.46 -1.52; Mo(s) -1.36 -3.18 0.10; Mo(s) 0.73 -4.87 0.09; Mo(s) 2.87 -4.31 -1.54; Mo(s) 3.70 -1.85 -0.65; Mo(s) 2.83 -6.90 0.02; Mo(s) 4.89 -6.22 -1.45; Mo(s) 5.67 -3.78 -0.63"}}, "notes": ["Past the top further bonds part, to give 3 C2*, so the path doesn't end at the equation's products, and any backward rate follows only from detailed balance."], "run_times": ["a search for a fragment's poses with the learned potential PET-MAD (72 atoms): 584 s on 16 vCPUs (Intel Xeon).", "a search for a step's saddles with the learned potential PET-MAD (72 atoms): 351 s on 16 vCPUs (AMD EPYC).", "rev-vdW-DF2 search for a saddle and its ends in our DFT code, with the learned potential PET-MAD choosing the steps (72 atoms): 1,223 s on 16 vCPUs (Intel Xeon).", "rev-vdW-DF2 relaxation of a slab in our DFT code (66 atoms): 29 s on 16 vCPUs (AMD EPYC).", "rev-vdW-DF2 single point on a slab in our DFT code, with a search for lower electronic states, 3 runs (66 to 72 atoms): 15 to 448 s each on 16 vCPUs (AMD EPYC).", "r²SCAN+rVV10 single point on a slab in our DFT code, with a search for lower electronic states, 2 runs (66 to 72 atoms): 109 to 152 s each on 16 vCPUs (AMD EPYC).", "optB88-vdW single point on a slab in our DFT code, with a search for lower electronic states, 2 runs (66 to 72 atoms): 31 to 92 s each on 16 vCPUs (AMD EPYC, Intel Xeon).", "RPBE single point on a slab in our DFT code, with a search for lower electronic states, 2 runs (66 to 72 atoms): 29 to 55 s each on 16 vCPUs (AMD EPYC, Intel Xeon).", "searches for saddles and their ends with a learned potential, and not DFT (72 atoms): 6 s on one shared H100.", "rev-vdW-DF2 force constants of an adsorbate by finite differences in our DFT code (72 atoms): 657 s on 16 vCPUs (Intel Xeon)."]}